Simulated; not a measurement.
{"film": "amorphous In–Ga–Zn oxide (In:Ga:Zn = 1:3:2)", "defect": "an oxygen vacancy", "method": "Plane-wave PAW DFT in VASP 6.6.1, with the potentials In_d, Ga_d_GW, Zn, O and H, at 450 eV, in a periodic amorphous cell of about 72 metal atoms, made self-consistent at the one k-point (¼, ¼, ¼). Each run begins with a rough one in PBEsol, which in a charged cell gives a BRMIX warning, as it starts from neutral atoms. Every run is a single point at a structure that r²SCAN relaxed in our DFT code, in a cell that a learned potential had quenched. A defect's structure is a minimum from a search about one site. It needn't be the lowest there, nor its charge the stable one. The cell has one defect for about 100 O, and a uniform background cancels any charge. Its O are matched to the perfect film's by the least movement, which also names any vacant site, and a distance from the defect is from the nearest of that site and its H. r²SCAN and LAK are meta-GGAs, and HSE06 is a screened hybrid. A shift is a core electron's binding energy, as XPS sees it, less its element's mean in the perfect cell. An initial-state shift has no hole, and is that of the depth of r²SCAN's 1s level, for the metals too. A shift with the hole comes from the cost in total energy of taking an electron from one atom's O 1s, In 3d, Ga 2p or Zn 2p shell and out of the cell, while the valence electrons relax, without spin, and the atoms and the other core electrons are held. That cost less the 1s level's depth is set against its mean over eight O, or two atoms of that metal, drawn at random from the perfect cell, and the difference is added to the initial-state shift. A defect's cell is aligned with the perfect one on the levels of the half of the atoms that lie furthest from the defect. The atoms described are any hydroxyl's O, the nearest metal to any H on metal and, where electrons are trapped, the nearby metal or pair of metals whose spheres gain most s electrons in r²SCAN. Beside an H, those must also match the metals that hold the electrons in our DFT code. If that leaves no O or no metal, the most changed one is added, which is that within 4 Å whose 1s level the defect moves most, up or down. In, Ga and Zn count as bonded to O within 2.65, 2.35 and 2.5 Å, and to H within 2.45, 2.2 and 2.25, and H to O within 1.3.", "film's_making": "The film is modelled by 8 cubic, periodic and stoichiometric cells of 168 atoms, with no surface and no hydrogen of their own. A learned potential cooled each from a melt, at 10 K/ps from 1,900 to 700 K, at no pressure. r²SCAN relaxed the cells to zero pressure, though a cube keeps a shear stress of about 1 GPa, and aged them: it put a vacancy (neutral, and +2) or a proton at each O, or a hydride beside each metal atom, relaxed, undid that and relaxed again, and kept any form that was over 0.04 eV lower with no O–O or metal–metal bond. A wider search can still find lower ones. A sputtered or ALD film isn't made so, and its structure may differ.", "known_errors": "An initial-state shift can have the wrong sign beside a defect: in our first 450 or so defects, r²SCAN's hole added 0.4 to 1.0 eV at a hydroxyl, and took 0.3 to 1.0 eV from a metal with trapped electrons, 0.2 ± 0.1 from a hydride's metal and 0.1 ± 0.2 from an O beside a vacancy. Beside a charged defect that was alone, with no free carriers, the shifts would be roughly 0.2 eV higher for each positive charge and lower for each negative one, which can be 100% of them, and that isn't added. The few drawn atoms leave the zero of the shifts with a hole unsure by about 0.04 eV, or 8% of a shift of 0.5 eV. In five defects' cells, a cutoff of 600 eV or four k-points moved r²SCAN's shifts by at most 0.01 eV, or 2% of their mean size. Between gases, such shifts were within about 5% of those of PySCF with all electrons, though each metal had only two or three gases. No larger cell was tried, and no second code has repeated a film.", "lab_check": "Against hydroxyls' measured O 1s shifts in eight crystalline hydroxides and oxyhydroxides, r²SCAN's were 14% (0.16 eV) off on average, mostly too small, which passes our bar of 25%. LAK's and HSE06's were 12% off. In amorphous InGaZnO₄, ZnGa₂O₄ and ZnAl₂O₄, seven separations of O 1s from a metal's line, less the same in that metal's own oxide, were 92% (0.23 eV) off in r²SCAN, which misses that bar, though the sources themselves scatter by 0.1 to 0.3 eV. The shifts of metal–metal bonds in GaSe and InSe had the right sign and were 33% too small, but are too few for a test. No shift at a vacancy or a hydride was checked.", "series": "XPS shifts: oxygen vacancies in amorphous In–Ga–Zn oxide (In:Ga:Zn = 1:3:2)", "cell": {"name": "cell 2, site 85", "atoms_with_no_defect": "In12 Ga36 Zn24 O96", "side_Å": 12.81, "film's_density_g/cm³": 5.48}, "charge": "+2", "metals_about_the_vacant_site_in_the_perfect_film": "InGaZn", "atoms_within_4_Å_of_the_defect_or_described_below,_by_their_numbers_in_this_cell,_xyz_in_Å": "the vacant site: 0.00 0.00 0.00; O 121: 1.61 0.28 -0.08; Zn 60: 0.83 -1.50 0.02; Ga 23: -1.34 0.15 -1.52; O 133: -1.83 0.96 0.02; O 138: -0.56 -1.54 -1.47; In 2: -1.19 0.28 1.91; O 162: 0.17 -1.64 2.01; Ga 15: 1.44 1.83 1.16; O 115: 0.19 0.79 -2.59; Ga 14: 1.86 1.16 -1.70; O 101: 0.76 0.87 2.64; O 102: 0.00 3.06 1.16; O 118: 1.73 2.75 -0.72; O 139: 1.82 -3.08 -0.47; Zn 70: 0.46 -1.29 -3.44; Zn 57: -0.30 3.70 -0.80; O 122: 3.09 -1.56 1.61; O 94: -2.82 0.13 -2.59; Zn 56: -1.07 -3.46 -1.35; O 90: -2.47 -1.22 2.73; Ga 32: 1.85 -1.91 2.91", "about_this_form": ["A wider search in r²SCAN has since found a lower form at this site and charge."], "atoms": [{"line": "O 1s of atom 133", "is": "the most changed O within 4 Å", "neighbours_(and_how_many_O_each_metal_has)": "Ga at 1.81 Å (4 O), In at 2.11 Å (5 O), In at 2.34 Å (5 O)", "from_the_defect_Å": 2.06, "in_the_perfect_film": "Ga at 1.90 Å (5 O), In at 2.09 Å (5 O), In at 2.22 Å (6 O)", "moved_from_there_Å": 0.51, "initial-state_shift_in_r²SCAN_eV": 0.63, "of_which_the_change_from_the_perfect_film_eV": 1.17, "shift_with_the_hole_eV": {"r²SCAN": 0.39, "LAK": 0.44, "HSE06": 0.44}}, {"line": "In 3d of atom 2", "is": "the most changed metal within 4 Å", "neighbours": "O at 2.11, 2.14, 2.14, 2.16 and 2.35 Å; nearest metal Ga at 2.97 Å", "from_the_defect_Å": 2.27, "in_the_perfect_film": "O at 2.07, 2.16, 2.22, 2.22, 2.23 and 2.41 Å; nearest metal Ga at 3.05 Å", "moved_from_there_Å": 0.2, "initial-state_shift_in_r²SCAN_eV": 0.97, "of_which_the_change_from_the_perfect_film_eV": 0.88, "shift_with_the_hole_eV": {"r²SCAN": 0.81, "LAK": 0.86, "HSE06": 0.88}}], "other_atoms_within_4_Å": {"columns": "the atom (and its neighbours), its distance from the defect in Å, its initial-state shift in r²SCAN, and the change in that from the perfect film, in eV", "rows": ["O 121 (Ga2Zn, was GaZn3) 1.63 0.43 0.91", "Zn 60 (4 O, was 5 O) 1.72 0.52 0.68", "Ga 23 (4 O, was 5 O) 2.03 0.57 0.65", "O 138 (GaZn3, was InGaZn2) 2.20 0.62 0.69", "O 162 (InGa2Zn) 2.60 0.84 0.84", "Ga 15 (5 O) 2.60 0.09 0.06", "O 115 (Ga3Zn) 2.71 1.40 0.56", "Ga 14 (4 O) 2.77 0.68 0.46", "O 101 (InGa2) 2.88 -0.23 0.31", "O 102 (Ga2Zn) 3.27 -0.05 0.15", "O 118 (Ga3Zn, was Ga3) 3.33 0.49 -0.06", "O 139 (Ga2Zn) 3.61 0.24 0.15", "Zn 70 (6 O, was 4 O) 3.70 0.60 0.06", "Zn 57 (5 O, was 4 O) 3.79 -0.22 0.06", "O 122 (Ga2Zn, was Ga2Zn2) 3.82 0.34 0.28", "O 94 (InGaZn) 3.84 0.54 0.81", "Zn 56 (5 O) 3.87 0.24 0.10", "O 90 (InGa2) 3.88 0.71 0.36", "Ga 32 (4 O) 3.94 0.32 0.41"]}, "initial-state_shifts_in_r²SCAN_of_the_cell's_95_O": {"mean_change_from_the_perfect_film_of_the_12_within_4_Å_eV": 0.52, "greatest_eV": {"here": 1.4, "at_the_same_sites_in_the_perfect_film": 1.16}, "number_over_+0.8_eV": {"here": 3, "at_the_same_sites_in_the_perfect_film": 2}}, "rough_addition_to_the_shifts_beside_the_defect_if_it_were_alone,_with_no_background_or_free_carriers,_as_a_point_charge_in_the_film's_calculated_static_permittivity_eV": 0.46, "mean_seconds_for_one_hole_on_16_vCPUs,_with_the_last_two_starting_from_r²SCAN's_orbitals": {"the start in PBEsol": 201, "r²SCAN": 365, "LAK": 316, "HSE06": 2096}, "run_times": ["r²SCAN ground state, with core levels and field gradients, in VASP, 2 runs (167 to 168 atoms): 660 to 1,003 s each on 16 vCPUs (AMD EPYC).", "single points with a core hole in r²SCAN, then LAK, then HSE06, in VASP, 2 runs (167 atoms): 2,916 to 3,043 s each on 16 vCPUs (AMD EPYC, Intel Xeon).", "LAK ground state, with core levels and field gradients, in VASP (167 atoms): 896 s on 16 vCPUs (AMD EPYC).", "HSE06 ground state, with core levels and field gradients, in VASP (167 atoms): 3,525 s on 16 vCPUs (AMD EPYC)."]}